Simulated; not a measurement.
{"formula": "Cs4Mg3H10", "space_group": "Cmce", "property": "lattice thermal conductivity", "of": {"temperature_K": 300}, "method": {"name": "the phonons' Boltzmann equation with three-phonon, four-phonon and isotope scattering, and wave-like tunnelling between branches, on forces from r²SCAN", "program": "The DFT code, phono3py 4.13 and FourPhonon 1.3, with our own scripts for the force constants", "known_error": "In our test of r²SCAN near 300 K on 44 crystals that are bonded in three dimensions, it lay typically 13% above single crystals' measured values and 50% above polycrystals', and one in ten was off by a factor of 2. None of those was a metal or a magnet, or held hydrogen."}, "notes": ["The conductivity is a mean over directions, for the perfect lattice as it is at 0 K, whether or not that survives to this temperature.", "The force constants were fitted to the forces in 44 randomly displaced supercells, with Born charges found by perturbation theory with r²SCAN.", "The strongest bonds set the cubic forces' share, which says little of a loosely held atom.", "The carriers' medians are weighted by the heat that each mode carries, and that of the free path needn't be the product of the other two. These medians follow whichever modes still carry the heat, so more scattering can raise them.", "Branches are counted from the lowest at each wavevector.", "The phonons' mesh has 162 wavevectors, and a listed mode's share of the heat is that of all its equivalent wavevectors together. The modes nearest Γ also stand for the longer waves that the mesh misses, so their shares, and those of the lowest frequencies, depend on the mesh. The four-phonon rates are sampled at random, so the lifetime and share of a mode that is scattered mostly that way can be far off.", "Tunnelling between branches is in the conductivity, and is left out of the shares of the heat and of the medians.", "Hydrogen's zero-point motion is large, and its effect on the force constants is left out. In our test, r²SCAN gave LiH 1.5 times its measured conductivity, and NaH 3 times a pressed pellet's.", "An element's sites are numbered in the order in which the structure lists them.", "Wavevectors q are in the reciprocal axes of the conventional cell.", "The remaining notes are on the crystal's structure and ground state.", "The measured crystal that matches it was made under high pressure, and may be only metastable at normal pressure.", "The gap in r²SCAN is typically 20 to 30% too narrow, by our tests."], "structure": {"cell": {"a": 6.236, "b": 14.729, "c": 13.708}, "sites": [["Cs", "8f", 0, 0.0464, 0.3609], ["Cs", "8f", 0, 0.2459, 0.1056], ["Mg", "4a", 0, 0, 0], ["Mg", "8f", 0, 0.1168, 0.8441], ["H", "8e", 0.25, 0.3918, 0.25], ["H", "8f", 0, 0.0235, 0.1416], ["H", "8f", 0, 0.2553, 0.3535], ["H", "16g", 0.2056, 0.0945, 0.9603]], "relaxed_in": "r²SCAN", "starting_structure": "a measured one, of the deuterated compound, from the Crystallography Open Database"}, "values": {"conductivity_W_per_m_K": 2.0, "conductivity_by_axis_W_per_m_K": {"a": 2.8, "b": 1.6, "c": 1.4}, "isotopically_pure_conductivity_W_per_m_K": 2.0, "conductivity_in_100_nm_grains_W_per_m_K": 1.3, "conductivity_by_axis_within_one_100_nm_grain_W_per_m_K": {"a": 1.9, "b": 1.1, "c": 1.1}, "frequency_below_which_heat_is_carried_in_100_nm_grains_cm-1": {"50%": 37, "90%": 74}, "percent_of_heat_by_the_lowest_three_branches_in_100_nm_grains": 50, "lattice_thermal_diffusivity_mm2_per_s": 1.5, "isochoric_heat_capacity_MJ_per_m3_K": 1.34, "heat_carriers": {"median_free_path_nm": 42, "median_speed_km_per_s": 1.8, "median_lifetime_ps": 28, "percent_of_heat_capacity_that_carries_half_the_heat": 1.0}, "frequency_below_which_heat_is_carried_cm-1": {"50%": 34, "90%": 62}, "percent_of_heat_by_frequency_cm-1": {"0 to 20": 10, "20 to 40": 57, "40 to 60": 22, "60 to 80": 5, "80 to 100": 0, "100 to 120": 0, "120 to 140": 1, "140 to 160": 0, "160 to 180": 1, "over 180": 4}, "percent_of_heat_by_branch": {"1": 19, "2": 21, "3": 18, "4": 10, "5": 8, "6": 4, "7 to 102": 20}, "modes_that_carry_the_most_heat": [{"branch": 3, "at": "q = (1/9, 1/3, 0)", "equivalent_wavevectors": 4, "frequency_cm-1": 31, "speed_km_per_s": 3.0, "lifetime_ps": 39, "percent_of_heat": 5.0}, {"branch": 3, "at": "q = (1/9, 0, 0)", "equivalent_wavevectors": 2, "frequency_cm-1": 21, "speed_km_per_s": 3.5, "lifetime_ps": 54, "percent_of_heat": 4.1}, {"branch": 3, "at": "q = (0, 1/3, 0)", "equivalent_wavevectors": 2, "frequency_cm-1": 25, "speed_km_per_s": 3.2, "lifetime_ps": 43, "percent_of_heat": 3.9}, {"branch": 5, "at": "q = (1/9, 1/3, 1/3)", "equivalent_wavevectors": 8, "frequency_cm-1": 40, "speed_km_per_s": 1.9, "lifetime_ps": 34, "percent_of_heat": 3.3}, {"branch": 4, "at": "q = (1/9, 0, 1/3)", "equivalent_wavevectors": 4, "frequency_cm-1": 34, "speed_km_per_s": 2.1, "lifetime_ps": 44, "percent_of_heat": 3.1}, {"branch": 1, "at": "q = (1/9, 1/3, 1/3)", "equivalent_wavevectors": 8, "frequency_cm-1": 25, "speed_km_per_s": 1.7, "lifetime_ps": 31, "percent_of_heat": 2.4}, {"branch": 4, "at": "q = (2/9, 0, 0)", "equivalent_wavevectors": 2, "frequency_cm-1": 40, "speed_km_per_s": 2.8, "lifetime_ps": 55, "percent_of_heat": 2.3}, {"branch": 2, "at": "q = (1/9, 0, 0)", "equivalent_wavevectors": 2, "frequency_cm-1": 12, "speed_km_per_s": 2.0, "lifetime_ps": 91, "percent_of_heat": 2.2}], "heat_capacity_weighted_anharmonic_linewidth_percent_of_frequency": 3.5, "cubic_forces_at_classical_thermal_displacements_percent_of_harmonic": 22, "four_phonon_percent_of_heat_carrying_phonons_scattering": 15, "tunnelling_percent_of_conductivity": 10}, "ground_state": {"method": "r²SCAN", "program": "dft", "energy_above_hull_meV_per_atom": 0, "magnetic_order": "none"}, "notes_on_the_results": {"notes": ["The conductivity would be 24% higher without four-phonon scattering, and unchanged in the relaxation-time approximation.", "Our own correction for the longest sound waves, which phono3py's mesh samples poorly, gives 14% of the conductivity.", "The grains' walls are taken to scatter every phonon. The conductivity in grains includes 0.19 W/(m K) of tunnelling, which was calculated again with the walls' scattering added to the modes' widths. The values by axis within one grain include tunnelling.", "Tunnelling isn't calculated again for the mean values without four-phonon scattering and with one isotope of each element, but is held at 0.19 W/(m K).", "By the fitted force constants, the lowest optical mode at Γ is 34 cm⁻¹, with 95% of its kinetic energy on Cs (51% on Cs2 and 44% on Cs1); and the lowest mode of the waves that double the cell, at q = (0, 0, 1/2), is 23 cm⁻¹, moving the atoms mostly along b, with 90% of its kinetic energy on Cs (49% on Cs2 and 41% on Cs1). Under 40 cm⁻¹ the fit can be off by tens of cm⁻¹, and can hide a weak instability. A mode can be low because its atoms are heavy, so these shares needn't show which atom is held most loosely.", "A separate calculation of its harmonic spectrum, by frozen waves, found no imaginary mode at its own wavevectors."]}, "run_times": {"this_property": ["Drawing of randomly displaced supercells: 2 s on 4 vCPUs (AMD EPYC).", "r²SCAN single point, 48 runs: from 7 s (136 atoms, 2 k-points) to 72 s (170 atoms, 2×2×2 k-mesh) on 16 vCPUs (AMD EPYC), summing to 16 min.", "r²SCAN DFPT permittivity and Born charges with their ground state (34 atoms, 16 k-points, further k-points of its own for the field's response): 20 s on 16 vCPUs (AMD EPYC).", "phono3py and FourPhonon, phonon Boltzmann transport with three-phonon scattering and randomly sampled four-phonon processes, after a fit of force constants to given forces (34 atoms, 162 three-phonon q-points): 6.0 min on 16 vCPUs (AMD EPYC).", "Together these used 5.9 vCPU-hours."]}}